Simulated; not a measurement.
{"formula": "Pt2Sn", "space_group": "I4/mmm", "property": "optical response and colour of a metal", "method": {"name": "r²SCAN", "program": "dft", "known_error": "In our tests on 21 metals, its reflectance near 633 nm missed the measured one by 4 percentage points in the median, but by 19 to 28 in copper, TiN and AuAl₂, and in an earlier test by 38 in VN."}, "notes": ["The spectrum is that of independent particles, without local fields or spin–orbit coupling. The free electrons' damping isn't calculated, but taken as 0.1 eV. The transitions between bands are smeared by 0.1 eV, and their lifetimes, which would smooth peaks and dips, are left out.", "A reflectance is a flat surface's at normal incidence, and the colour is that of its mirror reflection in daylight. They and ε are means over polarisations. The film is free-standing and has that mean ε, and the sunlight is AM1.5G. The sphere is far smaller than the wavelength, and a value for a range is a mean over photon energy.", "The lowest plasmon is taken as the first energy at which ε₁ rises through zero with an ε₂ under 2, or under 5 if that zero is sharp. The strongest peak of energy loss can lie far higher. Over 8 eV ε₁ often grazes zero, so the plasmon can be many eV wide, and another zero could have counted. Its energy hasn't been tested against measurement."], "structure": {"cell": {"a": 3.961, "c": 7.372}, "sites": [["Pt", "4d", 0, 0.5, 0.25], ["Sn", "2a", 0, 0, 0]], "relaxed_in": "r²SCAN", "starting_structure": "a calculated one from the Alexandria database"}, "values": {"unscreened_plasma_energy_of_free_electrons_eV": 7.58, "least_unscreened_plasma_energy_over_polarisations_eV": 7.01, "polarisation_of_plasmon_and_onset": "along c", "lowest_plasmon_eV": 14.82, "interband_onset_eV": null, "reflectance_percent": {"450 nm": 52, "550 nm": 55, "633 nm": 55, "650 nm": 54}, "permittivity_at_633_nm": {"ε1": -3.2, "ε2": 15}, "interband_ε2": {"0.5 eV": 26, "0.75 eV": 19, "1 eV": 11, "1.25 eV": 8.6, "1.5 eV": 9.4, "2 eV": 14, "3 eV": 11, "5 eV": 6.0}, "plasmonic_quality_−ε1/ε2_at_633_nm": 0.22, "colour_CIELAB": {"L*": 79, "a*": -1, "b*": 3, "C*": 3}, "sunlight_absorbed_by_an_opaque_piece_percent": 33, "daylight_through_a_10_nm_film_percent": 30, "width_of_hyperbolic_range_eV": 0.0, "absorption_of_a_small_sphere_in_water_um2_per_um3": {"400 to 700 nm": 20, "700 to 1350 nm": 6.4}, "mean_interband_ε2_from_800_to_2500_nm": 14}, "ground_state": {"method": "r²SCAN", "program": "dft", "energy_above_hull_meV_per_atom": 58, "magnetic_order": "none"}, "notes_on_the_results": {"notes": ["The free electrons' plasma energy is 7.58 eV (7.0 across c and 8.6 along c). The plasmon is given for light polarised along c, where the crystal conducts best. That polarisation's ε₁ first rises through zero at 5.13 eV, but with an ε₂ of 4.9 that is too damped to count as a plasmon. With such a loss a zero counts only if its width is under a fifth of its energy, and this one's width is 1.80 eV. The lowest zero that is sharp, or has little loss, is the plasmon at 14.82 eV.", "Up to 8 eV, the mean ε₂ of the transitions between bands has local peaks of 27 at 0.6 eV and 14 at 2.1 eV. For light polarised along c, the ε₂ of the transitions between bands is already over 1 at 0.3 eV, the lowest energy that is looked at, so no onset is given. A clear window, in which it stays under 1 just above the plasmon, is looked for only where the plasmon lies under 5 eV.", "At 633 nm, by axis, ε is 0.13 + 15i across c and −9.7 + 13i along c. Depending on the polarisation, it reflects 49% across c and 65% along c, a contrast of 16 points.", "The absorption of a small sphere of it in water has no strong, clear peak between 0.5 and 5 eV, but rises to 79 μm² per μm³ by 5 eV. The sphere's plasmon needs ε₁ near −3.5 and a small ε₂.", "From 5.14 eV to 6.51 eV, ε₁ is negative for one polarisation and positive for another, and that is the widest of several such stretches. But to count as hyperbolic it has to be larger in size than ε₂ in both, and no such range is 0.05 eV wide. Within that stretch it comes nearest at 5.36 eV, where ε is −1.4 + 6.0i across c and 0.90 + 5.4i along c."]}, "run_times": {"this_property": ["r²SCAN single point with independent-particle optics (3 atoms, 1,024 k-points, 54 bands, k·p interpolation between the k-points): 69 s on 4 vCPUs (Intel Xeon)."]}}